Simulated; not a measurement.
{"series": "CH3CCH* + O* → CH2CCH* + OH*, on the clean faces of conductors", "what_changes": "the face", "about": "These values are gathered from the members' own records, and the series may have further members that aren't given here. A pair of members is compared in the methods that have both. The methods disagree on it if two put it in opposite orders, each by more than any stated margin, and it's otherwise too close to tell if one is within that margin. Signs are counted likewise. A percentage is null where the mean size is within the margin. Agreement between methods doesn't show that they're right.", "quantities": [{"quantity": "the reaction's energy, in eV", "methods_and_checks": ["Plane-wave PAW DFT. rev-vdW-DF2 made the structures and vibrations, from starts that learned potentials proposed, and r²SCAN+rVV10, optB88-vdW and RPBE are single points on those structures. optB88-vdW is close kin to rev-vdW-DF2, so their agreement shows little, and RPBE has no dispersion, so it binds large fragments too weakly. A star marks what is adsorbed. Each fragment is alone in its cell on a clean face, where a film that grows is crowded and rough. Energies are electronic, with no zero-point energy unless they say so. Against 9 binding energies of H, O and small molecules on Ru, Rh and Ir, derived from measurements, the mean absolute error was 0.33 eV (29% of the mean size) in rev-vdW-DF2, 0.49 (43%) in r²SCAN+rVV10, 0.33 (29%) in optB88-vdW and 0.29 (25%) in RPBE. In rev-vdW-DF2, all of them were too strong. RPBE's error is mostly that of NH₃ and two alkanes, which it binds too weakly or not at all. In rev-vdW-DF2, 7 differences between them of over 0.2 eV (0.61 on average) were 25% off, and 100% had the right sign. So rev-vdW-DF2 missed our pass mark (0.2 eV and 25%, with differences under 50% off and 85% right in sign). Trends between faces are barely tested. No measured case had a halogen, a precursor or a large ligand, or was on Mo or a compound."], "members": [{"member": "Ir(100)", "rev-vdW-DF2": -0.18, "r²SCAN+rVV10": -0.3, "optB88-vdW": -0.13, "RPBE": -0.06}, {"member": "Mo(110)", "rev-vdW-DF2": 1.23, "r²SCAN+rVV10": 1.27, "optB88-vdW": 1.28, "RPBE": 1.32}, {"member": "W(110)", "rev-vdW-DF2": 1.38, "r²SCAN+rVV10": 1.44, "optB88-vdW": 1.42, "RPBE": 1.48}], "agreement": {"margin": 0.05, "all methods but RPBE": {"on_each_member's_sign": {"agree": 3, "disagree": 0}, "on_each_pair's_order": {"agree": 3, "disagree": 0}}, "all methods": {"on_each_member's_sign": {"agree": 3, "disagree": 0}, "on_each_pair's_order": {"agree": 3, "disagree": 0}}, "r²SCAN+rVV10 against rev-vdW-DF2": {"on_each_member's_sign": {"agree": 3, "disagree": 0}, "on_each_pair's_order": {"agree": 3, "disagree": 0}, "mean_difference": -0.00667, "mean_absolute_difference_as_percent_of_the_mean_size": 7.9, "mean_absolute_difference_in_changes_between_members_as_percent_of_their_mean_size": 11.5}, "optB88-vdW against rev-vdW-DF2": {"on_each_member's_sign": {"agree": 3, "disagree": 0}, "on_each_pair's_order": {"agree": 3, "disagree": 0}, "mean_difference": 0.0467, "mean_absolute_difference_as_percent_of_the_mean_size": 5.0, "mean_absolute_difference_in_changes_between_members_as_percent_of_their_mean_size": 0.6}, "RPBE against rev-vdW-DF2": {"on_each_member's_sign": {"agree": 3, "disagree": 0}, "on_each_pair's_order": {"agree": 3, "disagree": 0}, "mean_difference": 0.103, "mean_absolute_difference_as_percent_of_the_mean_size": 11.1, "mean_absolute_difference_in_changes_between_members_as_percent_of_their_mean_size": 1.9}}}, {"quantity": "the barrier, as the rise from the reactants to the highest of them, the top and the products, in eV", "methods_and_checks": ["Plane-wave PAW DFT. rev-vdW-DF2 made the structures and vibrations, from starts that learned potentials proposed, and r²SCAN+rVV10, optB88-vdW and RPBE are single points on those structures. optB88-vdW is close kin to rev-vdW-DF2, so their agreement shows little, and RPBE has no dispersion, so it binds large fragments too weakly. A star marks what is adsorbed. Each fragment is alone in its cell on a clean face, where a film that grows is crowded and rough. Energies are electronic, with no zero-point energy unless they say so. Against 15 barriers of small molecules on Ru, Rh, Ir and NiAl, derived from measurements (three are those of functionals that match molecular beams, one of them RPBE), the mean absolute error was 0.41 eV (46% of the mean size) in rev-vdW-DF2, 0.50 (55%) in r²SCAN+rVV10, 0.35 (39%) in optB88-vdW and 0.16 (18%) in RPBE. On average rev-vdW-DF2 put the 7 from the gas 0.56 eV (77%) too low, the 5 splittings on the surface 0.29 eV (31%) too low and the 3 recombinations 0.28 eV (22%) too high. In rev-vdW-DF2, 29 differences between them of over 0.2 eV (0.87 on average) were 58% off, and 86% had the right sign. So rev-vdW-DF2 missed our pass mark (0.2 eV and 25%, with differences under 50% off and 85% right in sign). RPBE met it. Trends between faces are barely tested. No measured case had a halogen, a precursor or a large ligand, or was on Mo or a silicide."], "members": [{"member": "Ir(100)", "rev-vdW-DF2": 1.09, "r²SCAN+rVV10": 1.14, "optB88-vdW": 1.15, "RPBE": 1.23}, {"member": "Mo(110)", "rev-vdW-DF2": 1.72, "r²SCAN+rVV10": 1.81, "optB88-vdW": 1.81, "RPBE": 1.84}, {"member": "W(110)", "rev-vdW-DF2": 1.71, "r²SCAN+rVV10": 1.85, "optB88-vdW": 1.78, "RPBE": 1.84}], "agreement": {"margin": 0.05, "all methods but RPBE": {"on_each_member's_sign": {"agree": 3, "disagree": 0}, "on_each_pair's_order": {"agree": 2, "disagree": 0, "too_close_to_tell": 1}}, "all methods": {"on_each_member's_sign": {"agree": 3, "disagree": 0}, "on_each_pair's_order": {"agree": 2, "disagree": 0, "too_close_to_tell": 1}}, "r²SCAN+rVV10 against rev-vdW-DF2": {"on_each_member's_sign": {"agree": 3, "disagree": 0}, "on_each_pair's_order": {"agree": 2, "disagree": 0, "too_close_to_tell": 1}, "mean_difference": 0.0933, "mean_absolute_difference_as_percent_of_the_mean_size": 6.2, "mean_absolute_difference_in_changes_between_members_as_percent_of_their_mean_size": 14.3}, "optB88-vdW against rev-vdW-DF2": {"on_each_member's_sign": {"agree": 3, "disagree": 0}, "on_each_pair's_order": {"agree": 2, "disagree": 0, "too_close_to_tell": 1}, "mean_difference": 0.0733, "mean_absolute_difference_as_percent_of_the_mean_size": 4.9, "mean_absolute_difference_in_changes_between_members_as_percent_of_their_mean_size": 4.8}, "RPBE against rev-vdW-DF2": {"on_each_member's_sign": {"agree": 3, "disagree": 0}, "on_each_pair's_order": {"agree": 2, "disagree": 0, "too_close_to_tell": 1}, "mean_difference": 0.13, "mean_absolute_difference_as_percent_of_the_mean_size": 8.6, "mean_absolute_difference_in_changes_between_members_as_percent_of_their_mean_size": 3.2}}}]}